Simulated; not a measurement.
{"formula": "CuCd2GaS4", "space_group": "Cm", "property": "Seebeck coefficient against doping and temperature", "of": {"carriers": "electrons"}, "method": {"name": "Boltzmann equation at a constant relaxation time, on HSE06's bands with spin–orbit coupling, as our own script fitted them to its levels and r²SCAN's", "program": "The DFT code and BoltzTraP2 26.3.1", "known_error": "In our tests on 16 doped crystals with gaps under 1 eV in r²SCAN, it missed 66 measured coefficients by 20 μV/K in the median, and nine in ten by under 70."}, "notes": ["BoltzTraP2 interpolated the bands from 317 k-points that symmetry leaves distinct, and misses further points near the edges by about 1 meV.", "Each mass is that of one parabolic band with as many electrons and the same conductivity or Seebeck coefficient.", "The values without an axis are for grains of all orientations side by side. In so low a symmetry the axes are the conductivity's principal ones, which are found anew at each doping and temperature.", "While one sign of carrier conducts, the coefficient depends on how the relaxation time changes with energy, and not on its length. The second set of values has scattering in proportion to the density of states, which in doped crystals missed measurements by more, nearly always falling short, and sometimes had the wrong sign.", "The highest power factor is sought among the dopings of 10¹⁷ to 10²¹ per cm³ that give the coefficient the carriers' own sign, and leave the Fermi level within 0.5 eV of the gap.", "Doping only moves the Fermi level in the static crystal's bands, which is crude at 10²¹ per cm³. Phonon drag and polarons are left out, and whether the crystal can be so doped or so heated isn't calculated.", "The remaining notes are on the crystal's structure and ground state.", "r²SCAN puts Cu's and Ag's filled d levels too high, so such a compound's gap is typically 0.6 to 1.1 eV too narrow, and can close."], "caution": "Some of these results are doubtful; see the notes after them.", "structure": {"cell": {"a": 14.671, "b": 3.923, "c": 6.804, "beta": 116.66}, "sites": [["Cu", "2a", 0, 0, 0], ["Cd", "2a", 0.2404, 0, 0.8885], ["Cd", "2a", 0.744, 0, 0.4193], ["Ga", "2a", 0.4957, 0, 0.4688], ["S", "2a", 0.045, 0, 0.6993], ["S", "2a", 0.3212, 0, 0.3088], ["S", "2a", 0.5526, 0, 0.2066], ["S", "2a", 0.8247, 0, 0.8229]], "relaxed_in": "r²SCAN", "starting_structure": "a calculated one from the Alexandria database"}, "values": {"net_doping_per_cm3": [1e+18, 1e+19, 1e+20, 1e+21], "seebeck_coefficient_microvolt_per_K": {"300 K": [-283, -115, -33, null], "600 K": [-377, -191, -66, null], "900 K": [-435, -245, -98, null]}, "seebeck_coefficient_with_scattering_by_density_of_states_microvolt_per_K": {"300 K": [-230, -74, -9, null], "600 K": [-318, -136, -22, null], "900 K": [-370, -181, -38, null]}, "seebeck_coefficient_by_axis_microvolt_per_K": {"best conducting": {"300 K": [-285, -117, -36, null], "600 K": [-381, -195, -72, null], "900 K": [-441, -252, -107, null]}, "second": {"300 K": [-283, -115, -33, null], "600 K": [-377, -191, -65, null], "900 K": [-435, -244, -96, null]}, "third": {"300 K": [-280, -111, -27, null], "600 K": [-370, -184, -55, null], "900 K": [-424, -233, -81, null]}}, "conductivity_over_relaxation_time_1e18_per_ohm_m_s": {"300 K": [0.14, 1.3, 9.8, null], "600 K": [0.13, 1.2, 9.5, null], "900 K": [0.12, 1.1, 9.2, null]}, "conductivity_over_relaxation_time_by_axis_1e18_per_ohm_m_s": {"best conducting": {"300 K": [0.16, 1.6, 13, null], "600 K": [0.15, 1.5, 12, null], "900 K": [0.14, 1.4, 12, null]}, "second": {"300 K": [0.14, 1.3, 9.8, null], "600 K": [0.13, 1.2, 9.6, null], "900 K": [0.12, 1.1, 9.2, null]}, "third": {"300 K": [0.11, 1.1, 6.8, null], "600 K": [0.1, 0.95, 6.5, null], "900 K": [0.089, 0.85, 6.1, null]}}, "undoped_seebeck_coefficient_microvolt_per_K": {"600 K": -639, "900 K": -438}, "undoped_seebeck_coefficient_with_scattering_by_density_of_states_microvolt_per_K": {"600 K": -936, "900 K": -620}, "undoped_seebeck_coefficient_by_axis_microvolt_per_K": {"best conducting": {"600 K": -354, "900 K": -262}, "second": {"600 K": -862, "900 K": -596}, "third": {"600 K": -933, "900 K": -594}}, "undoped_conductivity_over_relaxation_time_1e18_per_ohm_m_s": {"600 K": 9.5e-05, "900 K": 0.0067}, "undoped_conductivity_over_relaxation_time_by_axis_1e18_per_ohm_m_s": {"best conducting": {"600 K": 0.00013, "900 K": 0.0095}, "second": {"600 K": 8.6e-05, "900 K": 0.0061}, "third": {"600 K": 6.5e-05, "900 K": 0.0046}}, "undoped_carriers_of_each_sign_per_cm3": {"600 K": 630000000000000.0, "900 K": 4.9e+16}, "fermi_level_above_the_conduction_band_bottom_eV": {"300 K": [-0.02, 0.08, 0.33, null], "600 K": [-0.09, 0.05, 0.32, null], "900 K": [-0.2, 0.0, 0.3, null]}, "conductivity_mass_in_electron_masses": {"300 K": [0.2, 0.22, 0.29, null], "600 K": [0.22, 0.23, 0.3, null], "900 K": [0.24, 0.25, 0.31, null]}, "seebeck_mass_in_electron_masses": {"300 K": [0.19, 0.2, 0.24, null], "600 K": [0.2, 0.21, 0.24, null], "900 K": [0.21, 0.22, 0.25, null]}, "highest_power_factor_over_relaxation_time_1e10_W_per_m_K2_s": {"300 K": 1.7, "600 K": 4.8, "900 K": 8.9}, "doping_at_that_power_factor_per_cm3": {"300 K": 8e+18, "600 K": 2e+19, "900 K": 5e+19}, "seebeck_coefficient_at_that_power_factor_microvolt_per_K": {"300 K": -131, "600 K": -131, "900 K": -128}, "gap_of_these_bands_eV": 1.13}, "ground_state": {"method": "r²SCAN", "program": "dft", "energy_above_hull_meV_per_atom": 74, "magnetic_order": "none"}, "notes_on_the_results": {"notes": ["The bands are r²SCAN's, corrected by a fit to HSE06's own levels at 43 k-points. Near the edges the fit misses a point that is left out of it by about 3 meV, on average.", "The bands have a gap of 1.13 eV, against a gap of 0.27 eV in r²SCAN with spin–orbit coupling.", "Within 0.3 eV of their bottom, the conduction bands have minima at Γ (one valley).", "The undoped values hang on the gap, and the coefficient above all on the assumption that electrons and holes have the same relaxation time. At 600 and 900 K they hold only for a perfect crystal, since a real one's defects can outnumber so few carriers. At 600 K the coefficient can be tens of μV/K off, since the sums count no state over 18 kT from the Fermi level. At 300 K the gap is too wide for the sums to give them.", "A null Seebeck coefficient at one doping is where the Fermi level would lie over 0.5 eV beyond the gap, which wasn't calculated."]}, "run_times": {"this_property": ["r²SCAN+SOC single point with band energies, 7 runs (8 atoms, 120 k-points): from 12 s (bands at 13 k-points) to 31 s (bands at 117 k-points) on 16 vCPUs (AMD EPYC), summing to 2.3 min.", "Gaussian-process model of a hybrid's correction to the bands, 3 runs: 2 s each on 4 vCPUs (AMD EPYC), summing to 6 s.", "HSE06+SOC single point with band energies, 2 runs (8 atoms, 36 k-points, light settings): 1.9 min (bands at 12 k-points) and 2.1 min (bands at 18 k-points) on 16 vCPUs (AMD EPYC).", "BoltzTraP2, band interpolation and Boltzmann transport (8 atoms, 12 bands, 317 irreducible k-points): 25 s on 4 vCPUs (AMD EPYC).", "BoltzTraP2, band interpolation and search for valleys (8 atoms, 12 bands, 317 irreducible k-points): 21 s on 4 vCPUs (AMD EPYC).", "Together these used 1.7 vCPU-hours."]}}